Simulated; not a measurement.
{"formula": "NaCu2ThCl8", "space_group": "P-1", "property": "band gap", "method": {"name": "HSE06, without phonons or spin–orbit coupling, but for the values that name the coupling", "program": "dft", "known_error": "In our tests on 44 magnetic insulators of 3d metals, HSE06 missed the measured gap, mostly an edge of absorption, by 0.7 eV on average, and was usually too wide."}, "notes": ["Whether the gap is direct is judged in the zone of the magnetic cell, which is twice as large as the crystal's primitive cell and folds its bands.", "That is with the moments along c, and is only an estimate, since a magnet's band edges may be other states in the two methods.", "The remaining notes are on the crystal's structure and ground state.", "r²SCAN binds monovalent Cu in halides too weakly against divalent Cu and the metal, by 0.3 to 0.5 eV for each Cu atom in our tests against measurement. So it makes the real CuCl, CuBr and CuI unstable, and halides with less Cu too stable.", "r²SCAN+rVV10 can choose the wrong magnetic order, or give one to a crystal that really has none."], "caution": "The crystal's structure or ground state is in some doubt; see the notes after the results.", "structure": {"cell": {"a": 6.599, "b": 6.146, "c": 8.323, "alpha": 89.53, "beta": 108.03, "gamma": 106.42}, "sites": [["Na", "1a", 0, 0, 0], ["Cu", "2i", 0.3681, 0.5648, 0.8375], ["Th", "1b", 0, 0, 0.5], ["Cl", "2i", 0.2369, 0.9161, 0.3164], ["Cl", "2i", 0.2595, 0.9066, 0.8059], ["Cl", "2i", 0.263, 0.4369, 0.5598], ["Cl", "2i", 0.2735, 0.4458, 0.066]], "relaxed_in": "r²SCAN+rVV10", "starting_structure": "a calculated one from the Alexandria database"}, "values": {"band_gap_eV": 1.05, "gap_type": "direct", "least_direct_gap_eV": 1.05, "band_gap_with_spin_orbit_eV": 1.05, "sizes_of_the_largest_moments_within_atomic_spheres_μB": {"Cu": 0.36}}, "ground_state": {"method": "r²SCAN+rVV10", "program": "dft", "energy_above_hull_meV_per_atom": 62, "band_gap_eV": 0.47, "band_gap_with_spin_orbit_eV": 0.47, "magnetic_order": "antiferromagnetic", "kind_of_order_is_decided_in_this_method": false}, "notes_on_the_results": {"notes": ["Spin–orbit coupling doesn't change the gap in r²SCAN+rVV10 on this structure, and so is taken not to change HSE06's.", "The remaining notes are on the crystal's structure and ground state.", "The crystal's relaxation moved far from the starting structure.", "The magnetic order is undecided, since the lowest states are too close to rank with confidence.", "The gap depends on the order: in r²SCAN+rVV10 and on the same k-points, another state, with a net moment of 1.0 μB per formula unit, has a gap that is 0.21 eV narrower."]}, "run_times": {"this_property": ["HSE06 single point with band energies (24 atoms, 12 k-points, bands at 6 k-points, spin-polarised): 77 s on 32 vCPUs (Intel Xeon)."]}}